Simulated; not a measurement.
{"material": "amorphous Si₇₈B₁₃Ca₉ oxynitride with 10% N", "nominal_atomic_percent": {"B": 4.72, "Ca": 3.26, "N": 6.37, "O": 57.36, "Si": 28.29}, "how_its_cells_were_made": "The learned potential PET-MAD-S 1.6 cooled 6 melts of about 100 atoms (starting temperature 4300 to 4500 K) at 120 K/ps, with its pressure corrected to DFT's, to 45% of their starting temperature, and then to 300 K in a few ps. VASP, in r²SCAN+rVV10 without spin, then relaxed each glass's atoms and volume at 0 K. Springs kept the hot anions from pairing. So fast a quench leaves more disorder than a real glass has, and the composition may really crystallise or unmix.", "caution": "Some of these results are doubtful; see the notes after them.", "cell": "Number 6 of 6. One cell's values scatter about the glass's.", "atoms_in_the_cell": {"B": 4, "Ca": 4, "N": 6, "O": 57, "Si": 28}, "structure": {"method": "A learned potential's quench, last relaxed in r²SCAN+rVV10 by our DFT code.", "cubic_cell_side_angstrom": 11.043, "positions_angstrom": {"B": [[10.54, 0.2, 9.96], [8.38, 3.66, 8.6], [2.37, 4.14, 9.21], [6.31, 7.89, 4.92]], "Ca": [[1.75, 2.45, 6.47], [3.62, 8.24, 3.5], [3.67, 5.39, 5.43], [8.54, 6.93, 7.3]], "N": [[1.11, 7.71, 9.76], [10.73, 10.27, 8.91], [10.32, 3.85, 3.68], [10.45, 3.22, 0.76], [2.96, 3.2, 8.56], [3.96, 7.38, 9.84]], "O": [[3.87, 3.08, 6.07], [9.25, 1.56, 5.08], [10.89, 10.75, 4.07], [5.22, 4.55, 7.69], [6.42, 1.08, 2.05], [9.46, 1.09, 10.04], [6.22, 5.77, 1.69], [3.85, 2.18, 0.68], [8.21, 10.74, 3.62], [7.8, 4.91, 8.34], [1.65, 5.02, 9.83], [10.6, 8.37, 7.47], [9.32, 10.29, 6.12], [4.98, 0.55, 4.51], [5.92, 3.31, 1.39], [8.39, 4.14, 5.17], [9.49, 3.64, 9.36], [5.09, 9.08, 1.6], [10.15, 5.98, 5.49], [3.52, 7.59, 5.9], [2.85, 9.49, 0.22], [7.39, 8.01, 2.15], [1.64, 4.91, 6.18], [5.57, 9.06, 4.63], [5.26, 1.87, 8.08], [8.44, 6.05, 3.28], [5.54, 9.18, 8.41], [7.74, 2.57, 8.17], [2.27, 0.9, 4.45], [8.24, 9.15, 8.07], [10.33, 5.78, 10.57], [1.91, 9.4, 5.07], [7.63, 10.16, 1.01], [6.46, 2.1, 10.45], [6.54, 8.23, 10.62], [0.78, 0.46, 6.44], [1.53, 2.76, 2.22], [8.14, 4.61, 0.42], [6.3, 6.82, 8.5], [10.9, 5.78, 8.0], [2.08, 9.14, 7.75], [3.22, 4.6, 1.47], [7.25, 7.72, 5.79], [3.86, 2.5, 3.19], [5.87, 4.84, 10.24], [5.0, 0.19, 0.18], [10.56, 3.53, 6.42], [2.82, 6.21, 3.48], [9.13, 1.14, 1.71], [5.92, 6.85, 4.01], [6.58, 10.64, 6.47], [3.49, 10.88, 2.44], [0.26, 0.44, 0.08], [2.39, 7.13, 1.09], [3.98, 10.18, 6.41], [7.12, 0.16, 8.93], [0.74, 5.28, 2.01]], "Si": [[2.89, 8.97, 6.37], [3.68, 0.96, 3.64], [6.99, 6.61, 2.79], [7.81, 0.28, 2.12], [9.6, 4.34, 10.83], [2.3, 5.82, 2.03], [5.53, 1.76, 0.75], [6.22, 5.25, 8.73], [6.64, 8.9, 1.03], [0.23, 3.75, 2.22], [0.12, 5.11, 6.51], [1.17, 10.88, 5.05], [0.47, 6.14, 9.52], [9.41, 11.04, 4.68], [6.53, 4.56, 0.66], [6.62, 1.66, 8.93], [2.68, 7.92, 10.71], [9.63, 3.07, 5.11], [9.32, 5.18, 4.27], [6.82, 9.99, 7.94], [3.13, 3.03, 1.83], [10.09, 1.54, 0.48], [5.43, 7.91, 9.43], [4.36, 3.13, 7.58], [4.05, 10.26, 1.01], [0.73, 8.89, 8.57], [5.31, 10.4, 5.53], [9.69, 9.76, 7.59]]}}, "density": {"method": "The volume that VASP's r²SCAN+rVV10 gave after the learned potential's quench.", "known_error": "It was 4% from the measured density (root mean square) in 45 oxide glasses and dense films.", "g_per_cm3": 2.45}, "thermal_conductivity": {"method": "Calculated by the harmonic theory of Allen and Feldman, in r²SCAN+rVV10 without spin, by our plane-wave PAW DFT code. That relaxed the cell's atoms again at its volume, to 0.003 eV/Å, and found its force constants by perturbation theory, at 500 eV and Γ. They were interpolated to 4×4×4 wavevectors, with the long-ranged forces of the Born charges. A mode's diffusivity sums its couplings to the others by the heat flux, and we gave that sum's delta function a Gaussian's standard deviation of 1.6 meV, which is four spacings of the lower half of the modes. The modes have Bose–Einstein statistics, and the structure is frozen at every temperature. Anharmonicity, the long free paths of sound waves, any electrons' heat and a film's interfaces are left out.", "known_error": "It usually reads low, and it failed its check on films. For about 55 bulk oxide glasses at room temperature, it gave a median 0.8 of the measured value, and 0.65 to 1.1 for eight in ten. About a quarter of those were measured as diffusivities, which we multiplied by our own heat capacities. For 19 oxide and nitride films the median was 0.8 too, but that range was 0.5 to 1.6, and it predicted the changes between one laboratory's films no better than assuming none. In–Zn and In–Ga–Zn oxides read 0.45 to 0.75, and no oxide of Hf or Zr could be checked. Other temperatures are nearly unchecked, and the cold values can be much lower still, as Si₃N₄'s was at 100 K.", "at_300_k_w_per_m_k": 0.859, "along_x_y_and_z_at_300_k_w_per_m_k": [0.817, 0.949, 0.811], "by_temperature_w_per_m_k": {"100 K": 0.409, "150 K": 0.581, "200 K": 0.703, "250 K": 0.792, "300 K": 0.859, "400 K": 0.951, "500 K": 1.01, "600 K": 1.04}}, "dielectric_response": {"method": "Perturbation theory in r²SCAN+rVV10 by our DFT code, on a shifted 2×2×2 mesh, with the ions' part from the harmonic modes at Γ. One soft mode can dominate that part in a cell.", "known_error": "These weren't themselves checked against measurements. In 356 oxide cells both constants were a median 2% above those of a method in VASP, whose static constant erred by about 25% against measured oxides. That one was 1.6 to 1.8 times too high for five of nine films with much La or Zr, and only 0.4 to 0.6 of the four highest measured constants, those of Nb₂O₅, SrTa₂O₆, LaLuO₃ and a bismuth borate.", "electronic_dielectric_constant": 2.45, "static_dielectric_constant": 4.97, "mean_born_charges_e": {"B": 1.95, "Ca": 2.35, "N": -1.94, "O": -1.66, "Si": 3.19}}, "notes_on_the_results": {"caution": ["In this cell, as last relaxed in r²SCAN+rVV10 by our DFT code, boron has only two neighbours within 2 Å at 1 of 4 sites. The learned potential's fast quench often leaves such atoms, which a real glass needn't have. In r²SCAN+rVV10, cells with them typically have a harmonic mode at 1,800 to 2,100 cm⁻¹, which cells without them lack."]}, "run_times": ["r²SCAN+rVV10 relaxation, perturbation theory with a field and Allen–Feldman sums in our DFT code (99 atoms): 410 s on 16 vCPUs (AMD EPYC)."]}